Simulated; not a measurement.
{"formula": "La2ScAu3Ga4", "space_group": "P-4m2", "property": "optical response and colour of a metal", "method": {"name": "r²SCAN", "program": "dft", "known_error": "In our tests on 21 metals, its reflectance near 633 nm missed the measured one by 4 percentage points in the median, but by 19 to 28 in copper, TiN and AuAl₂, and in an earlier test by 38 in VN."}, "notes": ["The spectrum is that of independent particles, without local fields or spin–orbit coupling. The free electrons' damping isn't calculated, but taken as 0.1 eV. The transitions between bands are smeared by 0.1 eV, and their lifetimes, which would smooth peaks and dips, are left out.", "A reflectance is a flat surface's at normal incidence, and the colour is that of its mirror reflection in daylight. They and ε are means over polarisations. The film is free-standing and has that mean ε, and the sunlight is AM1.5G. The sphere is far smaller than the wavelength, and a value for a range is a mean over photon energy.", "r²SCAN puts the filled d bands of Au too high, so any transitions from them begin too low, in a true metal by some tenths of an eV. r²SCAN misplaces the f levels of La, so the transitions from or to them are unreliable.", "The lowest plasmon is taken as the first energy at which ε₁ rises through zero with an ε₂ under 2, or under 5 if that zero is sharp. The strongest peak of energy loss can lie far higher. Over 8 eV ε₁ often grazes zero, so the plasmon can be many eV wide, and another zero could have counted. Its energy hasn't been tested against measurement."], "structure": {"cell": {"a": 4.337, "c": 11.391}, "sites": [["La", "2g", 0, 0.5, 0.2583], ["Sc", "1a", 0, 0, 0], ["Au", "1b", 0.5, 0.5, 0], ["Au", "2g", 0, 0.5, 0.6274], ["Ga", "1c", 0.5, 0.5, 0.5], ["Ga", "1d", 0, 0, 0.5], ["Ga", "2g", 0, 0.5, 0.8512]], "relaxed_in": "r²SCAN", "starting_structure": "a calculated one from the Alexandria database"}, "values": {"unscreened_plasma_energy_of_free_electrons_eV": 3.69, "least_unscreened_plasma_energy_over_polarisations_eV": 2.46, "polarisation_of_plasmon_and_onset": "across c", "lowest_plasmon_eV": 12.96, "interband_onset_eV": null, "reflectance_percent": {"450 nm": 53, "550 nm": 53, "633 nm": 55, "650 nm": 55}, "permittivity_at_633_nm": {"ε1": -2.1, "ε2": 20}, "interband_ε2": {"0.5 eV": 62, "0.75 eV": 36, "1 eV": 30, "1.25 eV": 31, "1.5 eV": 27, "2 eV": 19, "3 eV": 11, "5 eV": 7.8}, "plasmonic_quality_−ε1/ε2_at_633_nm": 0.11, "colour_CIELAB": {"L*": 78, "a*": 2, "b*": 2, "C*": 2}, "sunlight_absorbed_by_an_opaque_piece_percent": 41, "daylight_through_a_10_nm_film_percent": 27, "width_of_hyperbolic_range_eV": 0.0, "absorption_of_a_small_sphere_in_water_um2_per_um3": {"400 to 700 nm": 19, "700 to 1350 nm": 5.5}, "mean_interband_ε2_from_800_to_2500_nm": 34}, "ground_state": {"method": "r²SCAN", "program": "dft", "energy_above_hull_meV_per_atom": 76, "magnetic_order": "none"}, "notes_on_the_results": {"notes": ["The free electrons' plasma energy is 3.69 eV (4.2 across c and 2.5 along c). The plasmon is given for light polarised across c, where the crystal conducts best. That polarisation's ε₁ first rises through zero at 4.58 eV, but with an ε₂ of 7.2 that is too damped to count as a plasmon. The lowest zero that is sharp, or has little loss, is the plasmon at 12.96 eV.", "For light polarised across c, the ε₂ of the transitions between bands is already over 1 at 0.3 eV, the lowest energy that is looked at, so no onset is given. A clear window, in which it stays under 1 just above the plasmon, is looked for only where the plasmon lies under 5 eV.", "The absorption of a small sphere of it in water has no strong, clear peak between 0.5 and 5 eV, but rises to 63 μm² per μm³ by 5 eV. The sphere's plasmon needs ε₁ near −3.5 and a small ε₂.", "From 0.89 eV to 1.45 eV, ε₁ is negative for one polarisation and positive for another, and that is the widest of several such stretches. But to count as hyperbolic it has to be larger in size than ε₂ in both, and no such range is 0.05 eV wide. Within that stretch it comes nearest at 0.98 eV, where ε is −6.5 + 31i across c and 6.4 + 32i along c."]}, "run_times": {"this_property": ["r²SCAN single point with independent-particle optics (10 atoms, 294 k-points, 147-point k-mesh for the optics, 163 bands, k·p interpolation between the k-points): 4.0 min on 4 vCPUs (Intel Xeon)."]}}